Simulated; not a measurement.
{"formula": "CaBi2", "space_group": "Cmcm", "property": "relaxed structure and ground state", "method": {"name": "r²SCAN", "program": "VASP 6.6.1", "in_general": "The crystal is relaxed with density functional theory in VASP, a plane-wave PAW code, using r²SCAN, a meta-GGA functional, with spin. DFT starts from a learned potential's guess (PET-MAD or PET-OMat) where that lies near the starting structure, and from the starting structure too where the guess goes far. A few collinear magnetic orders are tried wherever a moment survives, and the relaxation keeps the starting symmetry unless such an order lowers it. All this is at 0 K, for perfectly ordered crystals, without zero-point energy, spin–orbit coupling, a Hubbard U or long-range dispersion forces. VASP gives the energies, forces and stresses, and our own optimiser moves the atoms and the cell, with the stress corrected for the finite cutoff."}, "structure": {"cell": {"a": 4.784, "b": 17.467, "c": 4.49}, "sites": [["Ca", "4c", 0, 0.1023, 0.25], ["Bi", "4c", 0, 0.4369, 0.25], ["Bi", "4c", 0, 0.7424, 0.25]], "relaxed_in": "r²SCAN", "starting_structure": "a measured one from the Crystallography Open Database", "before_relaxation": {"space_group": "Cmcm", "cell": {"a": 4.697, "b": 17.069, "c": 4.613}, "sites": [["Ca", "4c", 0, 0.0974, 0.25], ["Bi", "4c", 0, 0.4342, 0.25], ["Bi", "4c", 0, 0.7449, 0.25]]}}, "values": {"volume_Å3_per_atom": 31.26, "density_g_per_cm3": 8.11, "formation_energy_eV_per_atom": -0.621, "cohesive_energy_eV_per_atom": 2.83, "band_gap_eV": 0.0, "magnetic_order": "none"}, "measured": ["Measured at an unlisted temperature: a = 4.697 Å, b = 17.069 Å and c = 4.613 Å (Winiarski et al., Physical Chemistry Chemical Physics, 2016; COD 7226121). The relaxed volume is 1.4% larger. In the measured cell, the relaxed fractional coordinates put every atom within 0.09 Å of its measured place. One Ca atom's 2 nearest Ca in the measured crystal lie at a mean of 4.05 Å, and in the relaxed one the same atoms lie at a mean of 4.22 Å. Either the calculation or the measurement may be at fault, since published coordinates are often much less sure than the cell."], "notes_on_the_results": {"notes": ["Relaxed CaBi₂: space group Cmcm, 6 atoms in the primitive cell, 31.26 Å³ per atom, 8.11 g/cm³", "Neighbours: Ca has 10 Bi at 3.35 to 3.75 Å. Bi1 has 2 Bi at 3.15 Å and 6 Ca (4 at 3.35 and 2 at 3.75 Å). Bi2 has 4 Bi at 3.29 Å and 4 Ca (2 at 3.42 and 2 at 3.52 Å).", "Formation energy: −0.621 eV per atom, from fcc Ca (space group Fm-3m) and rhombohedral Bi (space group R-3m).", "Magnetism: no moments survive from a start with parallel spins.", "Band gap (r²SCAN): none, so it is a metal. Its electrons could fill whole bands, but these overlap the next by at least 1.24 eV. The density of states at the Fermi level, averaged over about 0.1 eV, is 0.29 per eV per atom."]}, "run_times": {"this_calculation": ["VASP, r²SCAN single point (6 atoms, 32 k-points, spin-polarised, light settings): 2.1 min on 4 vCPUs (AMD EPYC).", "VASP, r²SCAN single point (6 atoms, 280 k-points): 2.5 min on 16 vCPUs (Intel Xeon).", "The learned potential PET-OMat, finite-difference Hessian to precondition DFT's relaxation, 2 runs (6 atoms): 8 to 12 s each on 4 vCPUs.", "VASP, r²SCAN relaxation, 2 runs (6 atoms): 3.6 min (120 k-points, 5 steps) and 9.7 min (280 k-points, 4 steps) on 16 vCPUs.", "VASP, r²SCAN single point with band energies (6 atoms, 280 k-points, bands at 125 k-points): 4.8 min on 16 vCPUs (Intel Xeon).", "Together these used 5.7 vCPU-hours."]}}